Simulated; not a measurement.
{"formula": "KI", "space_group": "Pm-3m", "property": "spin–orbit splittings at the band edges", "method": {"name": "r²SCAN with spin–orbit coupling", "program": "dft", "known_error": "In our tests on 11 semiconductors with no atom heavier than tellurium, r²SCAN's split-off energies were typically 5% under the measured ones (in Carrier and Wei, arXiv:cond-mat/0403409), while its gaps are usually too narrow, and its spin splittings have had only one test against measurement (Sakano et al., arXiv:1205.3005)."}, "notes": ["The bands, and so the gap, were made self-consistent with spin–orbit coupling, with no atom moved.", "The crystal has an inversion, which with time reversal keeps every level twofold, so no band's spins are split.", "The remaining notes are on the crystal's structure and ground state.", "A real form can lie above another if it is made at high pressure or temperature. DFT can also misrank two forms, as r²SCAN puts rutile above anatase, and hcp Co above bcc.", "The gap of a halide in r²SCAN+rVV10 is typically 25 to 35% too narrow, by our tests."], "values": {"r²SCAN_gap_without_the_coupling_eV": 4.15, "r²SCAN_gap_with_the_coupling_eV": 4.1, "valence_top_at": "M", "conduction_bottom_at": "Γ", "valence_spin_splitting_meV": 0, "valence_spin_splitting_coefficient_α_eV_Å": 0, "conduction_spin_splitting_meV": 0, "conduction_spin_splitting_coefficient_α_eV_Å": 0}, "measured": ["Measured on KI (Fm-3m): band gap 6.17 eV.", "Measured on KI (Fm-3m): band gap 6.3 eV.", "Measured on KI (Fm-3m): optical gap 5.8 eV (lowest absorption peak)."], "structure": {"cell": {"a": 4.238}, "sites": [["K", "1a", 0, 0, 0], ["I", "1b", 0.5, 0.5, 0.5]], "relaxed_in": "r²SCAN+rVV10", "starting_structure": "a calculated one from the Materials Project"}, "ground_state": {"method": "r²SCAN+rVV10", "program": "dft", "energy_above_hull_meV_per_atom": 41, "magnetic_order": "none"}, "notes_on_the_results": {"notes": ["Without the coupling, neither edge is a threefold level that lies clear of the other bands, so no split-off energy is given.", "The remaining notes are on the crystal's structure and ground state.", "The crystal lies 41 meV per atom above another structure of this formula, a measured one (COD 9008654) in space group Fm-3m."]}, "run_times": {"this_property": ["r²SCAN single point, 2 runs (2 atoms): 5 s (108 k-points) and 6 s (500 k-points) on 4 vCPUs (AMD EPYC).", "r²SCAN single point with band energies, 3 runs (2 atoms, 108 k-points): from 6 s (bands at 18 k-points) to 7 s (bands at 48 k-points) on 4 vCPUs (AMD EPYC), summing to 19 s.", "r²SCAN+SOC single point with band energies (2 atoms, 108 k-points, with a search for the band edges over many further k-points): 5 s on 4 vCPUs (AMD EPYC).", "Together these used 2.3 vCPU-minutes."]}}